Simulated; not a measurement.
{"formula": "K2YNb5O15", "space_group": "P4/mbm", "property": "Bader charges", "method": {"name": "r²SCAN, with Bader's analysis of the density", "program": "our DFT code", "known_error": "In our tests on over 100 crystals, our DFT code's and VASP's mean charges of an element differed by 0.01 e in the median, and by about 0.3 e at most, in perchlorates, where our DFT code's match a calculation with all the electrons."}, "notes": ["Sites are numbered by element in the order of the structure's list, and are given only where an element's atoms differ by 0.05 e or more.", "A Bader charge is not an oxidation state: in a salt it's usually smaller, and in an alloy it also counts how the atoms share the space.", "Our own script averages the atoms' charges, and gives any maximum of the density on a bond between two like atoms of a non-metal or metalloid to those atoms.", "The remaining notes are on the crystal's structure and ground state.", "The gap in r²SCAN is typically 20 to 30% too narrow, by our tests."], "structure": {"cell": {"a": 12.556, "c": 3.901}, "sites": [["K", "4g", 0.1703, 0.6703, 0], ["Y", "2a", 0, 0, 0], ["Nb", "2c", 0, 0.5, 0.5], ["Nb", "8j", 0.0764, 0.2124, 0.5], ["O", "2d", 0, 0.5, 0], ["O", "4h", 0.283, 0.783, 0.5], ["O", "8i", 0.0774, 0.1871, 0], ["O", "8j", 0.0017, 0.658, 0.5], ["O", "8j", 0.0592, 0.8688, 0.5]], "relaxed_in": "r²SCAN", "starting_structure": "a calculated one from the Materials Cloud three-dimensional crystals database, as copied in the data set Massive Atomic Diversity"}, "values": {"mean_charges_e": {"K": 0.88, "Y": 2.31, "Nb": 2.93, "O": -1.25}, "charges_of_unlike_sites_e": {"O1": -1.19, "O2": -1.24, "O3": -1.26, "O4": -1.21, "O5": -1.3}, "mean_basin_volumes_Å3": {"K": 18.6, "Y": 12.7, "Nb": 8.9, "O": 14.2}}, "ground_state": {"method": "r²SCAN", "program": "our DFT code", "energy_above_hull_meV_per_atom": 33, "magnetic_order": "none"}, "notes_on_the_results": {"notes": ["The remaining notes are on the crystal's structure and ground state.", "Another structure of this formula, one from the Materials Project in space group Cmmm, lies 17 meV per atom below the crystal."]}, "run_times": {"this_property": ["Our DFT code, r²SCAN single point with Bader charges (46 atoms, 90 k-points): 27 s on 16 vCPUs (Intel Xeon)."]}}